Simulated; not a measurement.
{"formula": "ScTiIn", "space_group": "Cmcm", "property": "electric field gradients and quadrupole couplings", "method": {"name": "r²SCAN", "program": "dft", "known_error": "In our tests on 74 crystals, none a known magnet or with a U, 83 quadrupole couplings lay typically 10% from the measured ones, but small ones can be far off, and in four salts with nearly degenerate d orbitals Fe's Mössbauer splittings were mostly 1.6 to 3 times too large."}, "notes": ["The gradients are for atoms at rest. Vzz is the tensor's principal value of largest size. A coupling is the size of eQVzz/h, for the isotope's tabulated quadrupole moment Q (Stone, IAEA, INDC(NDS)-0833, 2021).", "Spin–orbit coupling is left out, which can move the gradients at and beside In. In our tests it moved some heavy elements' by next to nothing, and Bi's in Bi₂Se₃ by over half.", "The gradients are those of the magnetic state, whose order, uneven filling of the orbitals or slight distortion can give a site a gradient or an asymmetry that the structure's symmetry forbids. Where it makes a site's atoms differ, the largest is given. An NQR line leaves out the hyperfine field of that order, which would split it.", "The remaining notes are on the crystal's structure and ground state.", "A non-collinear magnetic order, of which none was calculated, may be lower.", "r²SCAN can give a metal moments that are too large, or that the real one lacks, and can choose the wrong order."], "caution": "Some of these results are doubtful; see the notes after them.", "structure": {"cell": {"a": 3.426, "b": 15.218, "c": 4.809}, "sites": [["Sc", "4c", 0, 0.0759, 0.25], ["Ti", "4c", 0, 0.7388, 0.25], ["In", "4c", 0, 0.3924, 0.25]], "relaxed_in": "r²SCAN", "starting_structure": "a calculated one from the Alexandria database"}, "values": {"sites": {"Sc": {"Vzz_1e21_V_per_m2": 1.11, "asymmetry": 0.51, "isotope": "45Sc", "quadrupole_coupling_size_MHz": 5.93, "highest_NQR_line_MHz": 1.24}, "Ti": {"Vzz_1e21_V_per_m2": -1.97, "asymmetry": 0.73, "isotope": "49Ti", "quadrupole_coupling_size_MHz": 11.7, "highest_NQR_line_MHz": 2.37}, "In": {"Vzz_1e21_V_per_m2": 11.2, "asymmetry": 0.59, "Vzz_axis": "along a", "isotope": "115In", "quadrupole_coupling_size_MHz": 208, "highest_NQR_line_MHz": 33.7}}}, "ground_state": {"method": "r²SCAN", "program": "dft", "energy_above_hull_meV_per_atom": 31, "magnetic_order": "antiferromagnetic"}, "notes_on_the_results": {"notes": ["By Löwdin's projections, In's p orbital along the axis of Vzz holds 0.80 electrons, and the two across it 1.01 each on average. These counts move charge from anions to cations, so they compare only between sites with like neighbours, and to about 0.03 electron. In our tests such counts followed large changes of a gradient, but not always those of about 10%.", "At Sc and Ti, a coarser mesh of k-points may change the gradient by up to a quarter, or by 0.04 × 10²¹ V/m² where it is small.", "The remaining notes are on the crystal's structure and ground state.", "In its magnetic order, a distortion strains the crystal by up to 0.5% and shifts atoms by up to 0.06 Å, which is averaged out in the structure that is given."]}, "run_times": {"this_property": ["r²SCAN single point with electric field gradients, 2 runs (12 atoms, spin-polarised): 34 s (360 k-points) and 46 s (720 k-points) on 16 vCPUs (AMD EPYC).", "r²SCAN single point (12 atoms, 480 k-points, spin-polarised): 67 s on 16 vCPUs (AMD EPYC).", "Together these used 39 vCPU-minutes."]}}